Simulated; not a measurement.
{"formula": "CrSnRuO6", "space_group": "P4_2nm", "property": "Mössbauer parameters", "of": {"nucleus": "99Ru"}, "method": {"name": "r²SCAN", "program": "dft", "known_error": "In our tests its isomer shifts missed 11 measured ones by 0.06 mm/s on average, of a range of 1.9."}, "notes": ["The parameters are for atoms at rest. Velocities are for the γ ray of 89.4 keV. They are calculated without the U, on the structure and in the magnetic order that r²SCAN+U gave. The coupling is eQVzz, for the excited level's tabulated quadrupole moment Q of +231 mb (Stone, IAEA, INDC(NDS)-0833, 2021).", "The hyperfine field rests on the calculated magnetic order, leaves out its orbital and dipolar parts, which can be as large, and isn't given as a value. In our tests on two oxides, with parallel spins, it was 0.9 and 2.9 times the measured one.", "The isomer shift is against Ru metal, from the density at the nucleus by a straight line that is fitted to the measured shifts of 11 sites. Four of those are complex ions, which we calculated in salts of our own choice. We haven't compared this nucleus's calculated couplings with measured ones.", "Spin–orbit coupling is left out, which can move the gradients at and beside Sn. In our tests it moved some heavy elements' by next to nothing, and Bi's in Bi₂Se₃ by over half.", "The gradients are those of the magnetic state, whose order, uneven filling of the orbitals or slight distortion can give a site a gradient or an asymmetry that the structure's symmetry forbids.", "The gradient at Ru depends on how its open d shell is filled, which spin–orbit coupling, left out here, can change. In our tests on four salts of Fe with nearly degenerate d orbitals, the splittings were mostly 1.6 to 3 times too large.", "The remaining notes are on the crystal's structure and ground state.", "The magnetic orders were compared without spin–orbit coupling, which is strong on Ru, and can change which is lowest.", "r²SCAN+U can choose the wrong magnetic order, or give one to a crystal that really has none."], "caution": "The crystal's structure or ground state is in some doubt; see the notes after the results.", "structure": {"cell": {"a": 4.614, "c": 9.216}, "sites": [["Cr", "2a", 0, 0, 0], ["Sn", "2a", 0, 0, 0.3306], ["Ru", "2a", 0, 0, 0.6644], ["O", "4c", 0.1857, 0.1857, 0.8306], ["O", "4c", 0.1974, 0.1974, 0.506], ["O", "4c", 0.199, 0.199, 0.1598]], "relaxed_in": "r²SCAN+U (U = 1 eV on Cr)", "starting_structure": "a calculated one from the Alexandria database"}, "values": {"sites": {"Ru": {"isomer_shift_mm_per_s": -0.01, "quadrupole_coupling_mm_per_s": 0.33, "Vzz_1e21_V_per_m2": 4.29, "asymmetry": 0.35, "Vzz_axis": "at right angles to c", "contact_hyperfine_field_T": null}}}, "ground_state": {"method": "r²SCAN+U", "program": "dft", "energy_above_hull_meV_per_atom": 39, "magnetic_order": "ferrimagnetic"}, "notes_on_the_results": {"notes": ["At Ru the calculation gives a contact hyperfine field of size 46.7 T.", "By Löwdin's projections, Ru's d orbitals hold 5.95 electrons, and dxy + dx²−y² − (dxz + dyz)/2 − dz² is +0.01, with z along the axis of Vzz. These counts move charge from anions to cations, so they compare only between sites with like neighbours, and to about 0.03 electron. A positive imbalance makes Vzz more positive, but uneven p orbitals, which aren't counted, often outweigh it.", "The remaining notes are on the crystal's structure and ground state.", "The electrons with a U may settle in several states, and this is the lowest that a search found in this cell.", "The crystal has moments on Ru, which has no U, and in our tests on such compounds so narrow a gap in r²SCAN+U was typically a seventh of HSE06's."]}, "run_times": {"this_property": ["r²SCAN single point (18 atoms, 75 k-points, spin-polarised): 36 s on 4 vCPUs (AMD EPYC).", "r²SCAN single point, 2 runs (18 atoms, 486 k-points, spin-polarised): 43 to 45 s each on 16 vCPUs (AMD EPYC).", "r²SCAN single point with electric field gradients, 2 runs (18 atoms, spin-polarised): 36 s (486 k-points) and 68 s (968 k-points) on 16 vCPUs (AMD EPYC).", "Together these used 54 vCPU-minutes."]}}